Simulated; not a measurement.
{"formula": "AgPdRhO4", "space_group": "Imma", "property": "band gap under pressure", "method": {"name": "r²SCAN, from cells of slightly less and more volume with the shape and atoms relaxed, at 0 K", "program": "dft", "known_error": "In our tests of r²SCAN on nine mostly stiff crystals without moments, the gap's dE/d ln V was on average 1.0 eV from the measured one and its dE/dP 7 meV per GPa, though a soft crystal's error per GPa can be many times that."}, "notes": ["The remaining notes are on the crystal's structure and ground state.", "r²SCAN puts Cu's and Ag's filled d levels too high, so such a compound's gap is typically 0.8 to 1.5 eV too narrow, and can close."], "caution": "Some of these results are doubtful; see the notes after them.", "values": {"gap_slope_with_pressure_meV_per_GPa": 5.4, "gap_slope_with_log_volume_eV": -0.88, "least_direct_gap_slope_with_log_volume_eV": -0.59, "hydrostatic_bulk_modulus_GPa": 165}, "structure": {"cell": {"a": 6.246, "b": 6.291, "c": 8.769}, "sites": [["Ag", "4e", 0, 0.25, 0.6283], ["Pd", "4a", 0, 0, 0], ["Rh", "4c", 0.25, 0.25, 0.25], ["O", "8h", 0, 0.0427, 0.2299], ["O", "8i", 0.2096, 0.25, 0.0187]], "relaxed_in": "r²SCAN", "starting_structure": "a calculated one from the Alexandria database"}, "ground_state": {"method": "r²SCAN", "program": "dft", "energy_above_hull_meV_per_atom": 43, "band_gap_eV": 0.27, "magnetic_order": "none"}, "notes_on_the_results": {"notes": ["With 1% less and more volume (steps of 0.01 in ln V), and the shape and atoms relaxed, the pressure changes by +1.69 and −1.61 GPa, which is a bulk modulus of 165 GPa. Each 1% of volume changes a by 0.30%, b by 0.32% and c by 0.38%.", "The r²SCAN gap changes by +9 meV when squeezed and by −8 meV when stretched, so dE/d ln V is −0.88 eV and dE/dP is 5.4 meV per GPa.", "The least direct gap changes by +6 meV when squeezed and by −6 meV when stretched, so its dE/d ln V is −0.59 eV and its dE/dP is 3.6 meV per GPa.", "A slope of under 1 eV in the volume is within the method's error, so even its sign is unsure."]}, "run_times": {"this_property": ["r²SCAN relaxation in a fixed cell, 6 runs (14 atoms, 6×6×6 k-mesh): from 7 s (1 step) to 14 s (4 steps) on 16 vCPUs (AMD EPYC), summing to 63 s.", "r²SCAN single point with band energies, 3 runs (14 atoms, 5×5×5 k-mesh, bands at 155 k-points): 10 to 13 s each on 16 vCPUs (AMD EPYC), summing to 35 s.", "Together these used 26 vCPU-minutes."]}}